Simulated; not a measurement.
{"formula": "Fe3Rh12Cu", "space_group": "P4/mmm", "property": "Bader charges", "method": {"name": "r²SCAN, with Bader's analysis of the density", "program": "our DFT code", "known_error": "In our tests on over 100 crystals, our DFT code's and VASP's mean charges of an element differed by 0.01 e in the median, and by about 0.3 e at most, in perchlorates, where our DFT code's match a calculation with all the electrons."}, "notes": ["Sites are numbered by element in the order of the structure's list, and are given only where an element's atoms differ by 0.05 e or more.", "A Bader charge is not an oxidation state: in a salt it's usually smaller, and in an alloy it also counts how the atoms share the space.", "Our own script averages the atoms' charges, and gives any maximum of the density on a bond between two like atoms of a non-metal or metalloid to those atoms.", "Electrons between the atoms, as in an electride, count as an atom's unless the density has a maximum there.", "The remaining notes are on the crystal's structure and ground state.", "r²SCAN puts the magnetic metals Cr, Fe and Co too low in energy beside many of their compounds, so one that has been made can seem unstable, most of all where that element is among its competing phases.", "r²SCAN can give a metal moments that are too large, or that the real one lacks, and can choose the wrong order."], "caution": "The crystal's structure or ground state is in some doubt; see the notes after the results.", "structure": {"cell": {"a": 3.775, "c": 15.069}, "sites": [["Fe", "1a", 0, 0, 0], ["Fe", "2g", 0, 0, 0.2521], ["Rh", "1c", 0.5, 0.5, 0], ["Rh", "1d", 0.5, 0.5, 0.5], ["Rh", "2h", 0.5, 0.5, 0.2492], ["Rh", "4i", 0, 0.5, 0.125], ["Rh", "4i", 0, 0.5, 0.3744], ["Cu", "1b", 0, 0, 0.5]], "relaxed_in": "r²SCAN", "starting_structure": "a calculated one from the Alexandria database"}, "values": {"mean_charges_e": {"Fe": 0.79, "Rh": -0.22, "Cu": 0.26}, "charges_of_unlike_sites_e": {"Rh1": -0.26, "Rh2": -0.13, "Rh3": -0.24, "Rh4": -0.26, "Rh5": -0.18}, "mean_basin_volumes_Å3": {"Fe": 9.8, "Rh": 14.6, "Cu": 10.4}}, "ground_state": {"method": "r²SCAN", "program": "our DFT code", "energy_above_hull_meV_per_atom": 43, "magnetic_order": "antiferromagnetic", "kind_of_order_is_decided_in_this_method": false}, "notes_on_the_results": {"notes": ["The remaining notes are on the crystal's structure and ground state.", "The magnetic order is undecided, since the lowest states are too close to rank with confidence."]}, "run_times": {"this_property": ["Our DFT code, r²SCAN single point with Bader charges (32 atoms, 648 k-points, spin-polarised): 5.6 min on 16 vCPUs (AMD EPYC)."]}}